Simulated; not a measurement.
{"formula": "(NH4)3P3O6N3H3·H2O", "space_group": "P2_1", "property": "Bader charges", "method": {"name": "r²SCAN+rVV10, with Bader's analysis of the density", "program": "our DFT code", "known_error": "In our tests on over 100 crystals, our DFT code's and VASP's mean charges of an element differed by 0.01 e in the median, and by about 0.3 e at most, in perchlorates, where our DFT code's match a calculation with all the electrons."}, "notes": ["Sites are numbered by element in the order of the structure's list, and are given only where an element's atoms differ by 0.05 e or more.", "A Bader charge is not an oxidation state: in a salt it's usually smaller, and in an alloy it also counts how the atoms share the space.", "Our own script averages the atoms' charges, and gives any maximum of the density on a bond between two like atoms of a non-metal or metalloid to those atoms.", "The remaining notes are on the crystal's structure and ground state.", "In a crystal of molecules, the gap in r²SCAN+rVV10 was typically 35 to 45% narrower than by G₀W₀ in our tests."], "values": {"mean_charges_e": {"P": 3.76, "O": -1.5, "N": -1.61, "H": 0.52}, "charges_of_unlike_sites_e": {"O1": -1.54, "O2": -1.54, "O3": -1.54, "O4": -1.54, "O5": -1.54, "O6": -1.55, "O7": -1.26, "N1": -1.22, "N2": -1.99, "N3": -1.99, "N4": -2.02, "N5": -1.23, "N6": -1.2, "H1": 0.51, "H2": 0.51, "H3": 0.52, "H4": 0.5, "H5": 0.5, "H6": 0.5, "H7": 0.53, "H8": 0.5, "H9": 0.51, "H10": 0.51, "H11": 0.51, "H12": 0.51, "H13": 0.63, "H14": 0.63, "H15": 0.5, "H16": 0.5, "H17": 0.53}, "mean_basin_volumes_Å3": {"P": 3.2, "O": 18.0, "N": 16.6, "H": 2.4}}, "structure": {"cell": {"a": 6.512, "b": 12.856, "c": 6.899, "beta": 103.13}, "sites": [["P", "2a", 0.019, -0.0056, 0.2151], ["P", "2a", 0.1107, 0.8593, 0.5804], ["P", "2a", 0.2557, 0.5, 0.5041], ["O", "2a", 0.0013, 0.258, 0.4866], ["O", "2a", 0.1179, 0.4278, 0.9438], ["O", "2a", 0.1596, 0.0713, 0.1413], ["O", "2a", 0.3108, 0.849, 0.7408], ["O", "2a", 0.3427, 0.5799, 0.3869], ["O", "2a", 0.4034, 0.4196, 0.6186], ["O", "2a", 0.4777, 0.7587, 0.1079], ["N", "2a", 0.0398, 0.7248, 0.1273], ["N", "2a", 0.0523, 0.4425, 0.3451], ["N", "2a", 0.1394, 0.5602, 0.6684], ["N", "2a", 0.1731, 0.9203, 0.3876], ["N", "2a", 0.3932, 0.2199, 0.395], ["N", "2a", 0.4799, 0.027, 0.9409], ["H", "2a", 0.0312, 0.2947, 0.9246], ["H", "2a", 0.0284, 0.163, 0.9595], ["H", "2a", 0.0241, 0.7183, 0.2728], ["H", "2a", 0.0679, 0.4368, 0.2005], ["H", "2a", 0.0798, 0.6319, 0.616], ["H", "2a", 0.1989, 0.7291, 0.1306], ["H", "2a", 0.3334, 0.9249, 0.3929], ["H", "2a", 0.3114, 0.1713, 0.285], ["H", "2a", 0.2836, 0.2547, 0.4603], ["H", "2a", 0.3742, 0.4966, 0.9928], ["H", "2a", 0.3862, 0.0372, 0.0413], ["H", "2a", 0.408, 0.973, 0.836], ["H", "2a", 0.425, 0.791, -0.0222], ["H", "2a", 0.462, 0.3156, 0.8026], ["H", "2a", 0.481, 0.2746, 0.3402], ["H", "2a", 0.4998, 0.5964, 0.1248], ["H", "2a", 0.4963, 0.1719, 0.4952]], "relaxed_in": "r²SCAN+rVV10", "starting_structure": "a measured one from the Crystallography Open Database"}, "ground_state": {"method": "r²SCAN+rVV10", "program": "our DFT code", "energy_above_hull_meV_per_atom": 14, "magnetic_order": "none"}, "run_times": {"this_property": ["Our DFT code, r²SCAN+rVV10 single point with Bader charges (66 atoms, 90 k-points): 43 s on 16 vCPUs (AMD EPYC)."]}}